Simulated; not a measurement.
{"material": "amorphous SiO₂/largely crystalline HfO₂ with an oxide layer of 50% B and 50% Y", "family": "dipole layers between amorphous silica and largely crystalline hafnia", "design": {"dopant": "B", "codopant": "Y", "share": 50}, "added_cations_1e14_per_cm2": {"B": 3.63, "Y": 3.63}, "method": "Learned potentials made this structure. NEP89 quenched the two films, and PET-MAD relaxed them, and then, with every mass set to 25 u, melted the middle of the stack at 5000 K, held it at 3200 K for 4.5 ps, cooled it to 1400 K in 9 ps and then to 100 K, and relaxed it. r²SCAN at 500 eV (PAW, Γ point, dipole correction) then relaxed it for up to 12 steps, towards 0.12 eV/Å. Atoms tagged 0 stayed where the potentials put them, and those tagged 2 moved as one body. The undoped stacks' and crystalline oxides' values were calculated beforehand in the DFT code, with the same PAW files. A threshold shift is the vacuum step of a blank, which is the same stack with a layer of HfO₂, less this stack's.", "check_against_measurements": "This method missed its check: for six elements, differences between mean shifts were 0.32 V off, where 0.25 was allowed and predicting no change gives 0.44. That supports a large change's direction, and not its size. The other quantities are unchecked. No measured shift was compared for B. Measured with Y alone, in other stacks: −0.14 V for 0.1 nm of its oxide, and −0.22 V for 0.7 nm (Zheng et al., IEEE Transactions on Electron Devices, 2022).", "limits": "There is no silicon channel, gate metal or fixed charge, and the layer was put at the interface by hand. The potentials have no explicit long-range electrostatics. PET-MAD's energies favour large dipoles more than r²SCAN's do, so it probably exaggerates differences between layers. The slab's free faces can set its gap. The melt's height is fixed by an assumed volume for each oxide, which the added thickness mostly repeats.", "note": "This is one small glass. Its step scatters from glass to glass by 0.6 to 1.2 V, depending on the layer, so only the mean of many is a prediction. A state's shares are as the DFT code divides it among the atoms, and another division would give other shares.", "zero_of_the_shifts": "The blank only adds HfO₂ to HfO₂, which should shift nothing, yet its vacuum step lies 0.26 ± 0.05 V from that of the stack with no layer, for an unknown cause. So the zero of these shifts is unsure by about that much, and those from the blank were mostly more negative than the measured ones. This layer's mean shift is negative from the blank and positive from the stack with no layer, so the calculation doesn't show which way it moves a threshold.", "threshold_shift_of_all_cells_V": {"mean": -0.194, "standard_error": 0.08, "cells": 128, "mean_from_the_stack_with_no_layer": 0.071}, "r2SCAN": {"vacuum_step_hafnia_less_silica_eV": -2.089, "slab_gap_eV": 3.412, "highest_filled_state_shares": {"O": 0.93, "Si": 0.01, "Hf": 0.0, "B": 0.03, "Y": 0.04}, "lowest_empty_state_shares": {"O": 0.39, "Si": 0.0, "Hf": 0.61, "B": 0.0, "Y": 0.0}, "threshold_shift_V": 0.399, "largest_force_left_eV_per_angstrom": 0.086, "dopants": {"B": {"effective_coordination_number": 2.9, "oxygen_bond_angstrom": 1.372, "share_of_its_oxygens_on_Si": 0.0, "share_of_its_oxygens_on_Hf": 0.45}, "Y": {"effective_coordination_number": 4.84, "oxygen_bond_angstrom": 2.239, "share_of_its_oxygens_on_Si": 0.12, "share_of_its_oxygens_on_Hf": 0.59}}, "Si_O_Si_bridges": 47, "oxygens_on_one_Si": 2, "O_O_bonds": 0}, "structure_from_the_learned_potentials": {"cell_angstrom": [10.5, 10.5, 29.0], "elements": "O O O O O O O O O Si O O Si Si O Si Si Si O O O O O O O Si O O O O O Si O O O O O O O O O O Si Si Si O Si O O O Si O O O Si Si O O Si Si Si O Si O Si Si O O Si O Si Si O Hf O O O O O O O Hf Hf O O O Hf Hf O Hf O O O Hf Hf O Hf O O O Hf O O O O O O Hf O O O O Hf O O Hf O Hf Hf O O O O Hf O Hf O O O O O Hf O Hf Hf O Hf Hf O Hf O Hf O O B Y O O O Y O O O B O Y O B O Y O B O O", "tags": "10010001001010111010110111011000110111100011001000000010111011111011000022212112122111212112221111111212121121222111112212211211122222122122212211111111111111111111", "positions_angstrom": [[2.571, 2.64, 10.222], [7.977, 2.748, 6.909], [0.426, 9.484, 7.491], [2.602, 10.342, 13.201], [2.584, 2.646, 5.781], [4.185, 0.449, 6.242], [9.515, 9.741, 5.304], [1.598, 5.821, 9.874], [2.039, 4.202, 7.807], [7.746, 1.691, 8.104], [0.165, 9.92, 12.319], [6.371, 1.012, 7.647], [2.653, 1.158, 9.525], [0.568, 9.525, 5.864], [5.969, 4.341, 13.111], [5.314, 5.091, 9.682], [1.678, 5.954, 11.478], [9.56, 9.828, 8.279], [6.498, 10.287, 10.279], [1.297, 8.131, 5.367], [8.652, 6.164, 10.123], [4.166, 0.61, 9.666], [8.597, 4.931, 5.667], [8.721, 8.264, 11.812], [7.537, 2.125, 9.662], [2.368, 2.973, 11.821], [0.085, 3.268, 6.279], [8.082, 5.923, 12.616], [7.174, 5.793, 14.972], [8.351, 9.051, 7.523], [9.152, 0.88, 8.109], [5.559, 10.349, 6.9], [3.798, 2.828, 12.663], [0.187, 6.495, 11.893], [2.138, 6.81, 7.543], [1.807, 0.169, 10.497], [9.713, 9.474, 9.823], [6.257, 1.959, 11.954], [1.848, 4.47, 12.096], [9.245, 4.48, 8.251], [2.243, 1.184, 7.933], [7.773, 6.522, 7.618], [9.075, 6.703, 11.596], [4.647, 7.242, 11.608], [9.147, 3.828, 6.743], [1.614, 5.299, 5.484], [5.287, 3.244, 12.119], [8.038, 7.598, 5.282], [1.598, 0.23, 5.531], [6.657, 4.666, 8.878], [1.607, 3.85, 6.289], [4.051, 5.562, 8.801], [10.165, 6.702, 6.647], [6.602, 9.758, 5.76], [7.164, 1.126, 10.902], [1.216, 6.734, 6.208], [1.296, 1.906, 12.362], [5.505, 6.955, 13.001], [5.076, 9.772, 9.718], [2.69, 1.112, 6.364], [6.652, 5.816, 13.406], [3.074, 6.77, 11.816], [9.368, 9.685, 11.398], [4.567, 8.674, 10.816], [1.523, 0.284, 12.132], [8.066, 5.465, 8.799], [4.976, 3.86, 10.658], [8.472, 0.519, 11.624], [8.619, 6.443, 6.245], [5.19, 9.317, 8.132], [2.451, 5.576, 8.555], [8.099, 9.102, 5.911], [5.496, 3.946, 21.901], [4.027, 7.447, 23.288], [2.731, 2.2, 23.663], [4.237, 4.243, 17.773], [5.173, 9.196, 23.714], [6.786, 5.615, 20.05], [9.558, 4.099, 18.037], [8.026, 3.948, 21.711], [6.85, 2.297, 20.099], [6.613, 5.696, 22.192], [1.362, 2.2, 22.189], [4.25, 0.271, 17.831], [9.332, 2.28, 19.797], [9.723, 0.082, 18.671], [1.364, 9.198, 22.186], [0.279, 5.822, 18.448], [10.424, 2.196, 23.715], [3.001, 0.464, 19.563], [7.329, 6.752, 17.846], [2.732, 9.201, 23.661], [2.73, 5.703, 23.662], [4.026, 0.446, 23.291], [8.136, 3.921, 19.565], [4.185, 9.249, 19.854], [2.946, 3.974, 19.56], [4.39, 2.238, 16.063], [4.116, 2.256, 19.447], [6.839, 3.846, 17.838], [5.59, 9.367, 18.257], [2.776, 7.448, 21.704], [1.635, 9.226, 19.945], [5.171, 5.696, 23.714], [1.766, 9.299, 16.071], [7.981, 5.699, 23.668], [6.761, 0.71, 18.051], [5.316, 2.212, 17.79], [0.246, 3.949, 21.902], [7.108, 9.163, 19.823], [0.247, 7.449, 21.901], [10.425, 9.198, 23.714], [9.277, 7.448, 23.294], [10.016, 8.953, 16.233], [1.657, 0.621, 18.055], [5.577, 5.669, 18.379], [9.819, 7.748, 18.643], [0.664, 9.269, 18.003], [4.025, 3.946, 23.292], [8.027, 0.448, 21.709], [9.955, 1.964, 16.542], [7.983, 2.2, 23.669], [8.028, 7.447, 21.71], [0.258, 2.129, 18.384], [1.586, 5.645, 20.028], [6.614, 2.198, 22.194], [4.674, 7.463, 18.129], [5.082, 9.997, 14.869], [1.762, 5.499, 15.339], [2.776, 0.449, 21.705], [5.498, 0.448, 21.902], [9.279, 0.447, 23.292], [0.248, 0.448, 21.898], [1.362, 5.7, 22.188], [3.092, 7.488, 19.576], [5.173, 2.197, 23.718], [6.614, 9.198, 22.191], [8.05, 0.643, 19.596], [5.5, 7.447, 21.901], [9.276, 3.948, 23.295], [7.982, 9.201, 23.667], [8.173, 7.267, 19.595], [2.774, 3.948, 21.707], [10.424, 5.698, 23.716], [0.682, 8.637, 15.561], [8.168, 7.731, 15.823], [1.742, 7.351, 18.065], [10.007, 3.365, 14.694], [10.098, 6.024, 16.268], [3.193, 0.352, 15.189], [5.603, 6.376, 10.602], [1.636, 2.234, 20.071], [9.349, 5.636, 19.924], [0.724, 6.31, 15.411], [1.592, 3.889, 17.99], [8.632, 4.217, 16.031], [7.244, 8.945, 14.36], [6.211, 9.351, 15.125], [6.414, 8.912, 16.51], [2.803, 3.798, 16.014], [0.704, 7.535, 14.742], [0.174, 2.455, 15.44], [4.129, 5.676, 19.854], [1.531, 2.162, 15.376]]}, "structure_after_r2SCAN": {"cell_angstrom": [10.5, 10.5, 29.0], "elements": "O O O O O O O O O Si O O Si Si O Si Si Si O O O O O O O Si O O O O O Si O O O O O O O O O O Si Si Si O Si O O O Si O O O Si Si O O Si Si Si O Si O Si Si O O Si O Si Si O Hf O O O O O O O Hf Hf O O O Hf Hf O Hf O O O Hf Hf O Hf O O O Hf O O O O O O Hf O O O O Hf O O Hf O Hf Hf O O O O Hf O Hf O O O O O Hf O Hf Hf O Hf Hf O Hf O Hf O O B Y O O O Y O O O B O Y O B O Y O B O O", "tags": "10010001001010111010110111011000110111100011001000000010111011111011000022212112122111212112221111111212121121222111112212211211122222122122212211111111111111111111", "positions_angstrom": [[2.527, 2.631, 10.194], [7.977, 2.748, 6.909], [0.426, 9.484, 7.491], [2.633, 10.322, 12.994], [2.584, 2.646, 5.781], [4.185, 0.449, 6.242], [9.515, 9.741, 5.304], [1.573, 5.772, 9.87], [2.039, 4.202, 7.807], [7.746, 1.691, 8.104], [0.13, 9.902, 12.288], [6.371, 1.012, 7.647], [2.622, 1.152, 9.503], [0.568, 9.525, 5.864], [5.847, 4.382, 13.049], [5.302, 5.06, 9.674], [1.623, 5.914, 11.471], [9.56, 9.828, 8.279], [6.447, 10.282, 10.306], [1.297, 8.131, 5.367], [8.632, 6.174, 10.115], [4.127, 0.607, 9.688], [8.597, 4.931, 5.667], [8.694, 8.237, 11.837], [7.52, 2.11, 9.665], [2.314, 2.938, 11.782], [0.085, 3.268, 6.279], [7.982, 5.908, 12.577], [6.975, 5.966, 14.863], [8.351, 9.051, 7.523], [9.152, 0.88, 8.109], [5.559, 10.349, 6.9], [3.748, 2.751, 12.62], [0.126, 6.42, 11.899], [2.138, 6.81, 7.543], [1.702, 0.158, 10.387], [9.662, 9.432, 9.82], [6.259, 1.973, 11.971], [1.854, 4.443, 12.108], [9.245, 4.48, 8.251], [2.243, 1.184, 7.933], [7.773, 6.522, 7.618], [9.031, 6.679, 11.592], [4.549, 7.244, 11.556], [9.147, 3.828, 6.743], [1.614, 5.299, 5.484], [5.233, 3.213, 12.081], [8.038, 7.598, 5.282], [1.598, 0.23, 5.531], [6.657, 4.666, 8.878], [1.607, 3.85, 6.289], [4.051, 5.562, 8.801], [10.165, 6.702, 6.647], [6.602, 9.758, 5.76], [7.138, 1.118, 10.905], [1.216, 6.734, 6.208], [1.228, 1.869, 12.295], [5.383, 7.031, 12.969], [5.041, 9.776, 9.705], [2.69, 1.112, 6.364], [6.507, 5.872, 13.301], [2.994, 6.768, 11.796], [9.319, 9.66, 11.39], [4.49, 8.639, 10.731], [1.475, 0.252, 12.018], [8.066, 5.465, 8.799], [4.942, 3.799, 10.606], [8.443, 0.501, 11.621], [8.619, 6.443, 6.245], [5.19, 9.317, 8.132], [2.451, 5.576, 8.555], [8.099, 9.102, 5.911], [5.169, 4.367, 21.52], [3.7, 7.868, 22.908], [2.404, 2.62, 23.283], [3.948, 4.654, 17.436], [4.846, 9.617, 23.333], [6.485, 6.046, 19.692], [9.274, 4.48, 17.672], [7.699, 4.369, 21.33], [6.537, 2.694, 19.719], [6.286, 6.117, 21.811], [1.035, 2.62, 21.808], [3.96, 0.665, 17.438], [9.023, 2.686, 19.42], [9.423, 0.521, 18.256], [1.036, 9.619, 21.806], [-0.01, 6.228, 18.06], [10.097, 2.617, 23.334], [2.711, 0.869, 19.185], [7.03, 7.159, 17.513], [2.405, 9.622, 23.28], [2.403, 6.123, 23.282], [3.699, 0.867, 22.91], [7.838, 4.335, 19.189], [3.89, 9.664, 19.488], [2.646, 4.395, 19.18], [4.236, 2.687, 15.725], [3.801, 2.66, 19.084], [6.537, 4.249, 17.538], [5.306, 9.771, 17.876], [2.45, 7.869, 21.323], [1.325, 9.634, 19.569], [4.844, 6.116, 23.333], [1.474, 9.769, 15.703], [7.654, 6.12, 23.287], [6.477, 1.102, 17.688], [5.076, 2.639, 17.473], [-0.081, 4.37, 21.521], [6.808, 9.575, 19.456], [-0.08, 7.87, 21.52], [10.098, 9.619, 23.333], [8.95, 7.869, 22.913], [9.739, 9.331, 15.836], [1.37, 1.03, 17.7], [5.286, 6.086, 18.019], [9.505, 8.166, 18.23], [0.364, 9.689, 17.601], [3.698, 4.366, 22.911], [7.7, 0.869, 21.329], [9.801, 2.419, 16.11], [7.656, 2.621, 23.288], [7.701, 7.868, 21.329], [-0.025, 2.536, 18.025], [1.284, 6.064, 19.645], [6.287, 2.619, 21.813], [4.369, 7.875, 17.756], [5.07, 10.58, 14.578], [1.597, 5.918, 14.96], [2.449, 0.869, 21.324], [5.171, 0.869, 21.521], [8.952, 0.867, 22.912], [-0.079, 0.869, 21.517], [1.035, 6.12, 21.807], [2.791, 7.905, 19.196], [4.846, 2.618, 23.338], [6.287, 9.618, 21.81], [7.759, 1.048, 19.223], [5.173, 7.868, 21.52], [8.949, 4.368, 22.915], [7.655, 9.621, 23.286], [7.887, 7.681, 19.227], [2.447, 4.369, 21.326], [10.097, 6.119, 23.336], [0.428, 9.059, 15.177], [7.933, 8.02, 15.534], [1.447, 7.77, 17.686], [9.984, 3.729, 14.214], [9.917, 6.376, 15.884], [3.1, 0.742, 14.88], [5.55, 6.314, 10.652], [1.316, 2.667, 19.69], [9.057, 6.05, 19.532], [0.548, 6.713, 15.045], [1.314, 4.311, 17.601], [8.568, 4.466, 15.587], [7.085, 9.265, 14.056], [6.092, 9.772, 14.815], [6.205, 9.265, 16.187], [2.62, 4.218, 15.638], [0.502, 7.936, 14.395], [0.095, 2.827, 15.012], [3.83, 6.098, 19.494], [1.441, 2.508, 15.036]]}, "run_times": ["melt and quench of 2 cells with the learned potential PET-MAD, 64 runs (164 atoms): 2,114 to 5,485 s each on 4 vCPUs (AMD EPYC, Intel Xeon).", "r²SCAN relaxation, 128 runs (164 atoms): 118 to 1,173 s each on 16 vCPUs (AMD EPYC, Intel Xeon).", "HSE06 single point, 4 runs (164 atoms): 602 to 1,145 s each on 16 vCPUs (Intel Xeon)."]}